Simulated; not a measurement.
{"step": "Si–H–Si → Si–Si + H on a nearby anion, in a cell of charge +1", "site": "a vacancy of O", "place": "8.0 Å into the amorphous SiO₂ from interface 1, monolayer MoS₂ under amorphous SiO₂", "stack": "amorphous SiO₂ on monolayer MoS₂", "series": ["the reactions of one O vacancy (at O97, a vacancy of O) in a stack of amorphous SiO₂ on monolayer MoS₂, by the reagent", "the step Si–H–Si → Si–Si + H on a nearby anion, in a cell of charge +1, at the O vacancy of amorphous SiO₂ in a stack of amorphous SiO₂ on monolayer MoS₂, by its depth at interface 1, monolayer MoS₂ under amorphous SiO₂"], "model": "The clean cell has 183 atoms and is 12.7 × 11.0 Å in the plane. It repeats 6 Å of monolayer MoS₂ and 16 Å of amorphous SiO₂, with no vacuum. The periodic stack alternates unstrained monolayer MoS₂ with amorphous SiO₂, whose outermost O atoms are 14 Å apart, across van der Waals gaps. The oxide's faces have 2.9 hydroxyl groups per nm². The oxide was melted and quenched alone, between flat walls, on the learned potential NEP89, and then annealed on the learned potential PET-MAD, while a restraint kept the film from polarising along the normal. This one was chosen from 8 that r²SCAN+rVV10 relaxed, by their energies, gaps, built-in fields and odd coordinations. r²SCAN+rVV10 aged it by keeping whichever of 84 local disturbances lowered it, and relaxed its atoms and its period. It is one model of many possible local structures.", "method": "Plane-wave PAW DFT in our DFT code, with waves that fade out about a cutoff of 510 eV and end at 561, the one k-point (¼, ¼, ¼) and 0.01 eV of Gaussian smearing. A model of springs sketched routes for this step, with its possible partners and the sides from which they meet. A learned potential followed those, and proposed 3 routes. The meta-GGA r²SCAN took a single point at each one's top, and relaxed the ends of each, with all atoms free in a fixed lattice. It ran a climbing-image nudged elastic band of five inner images on 2 of them, and the one with about the lowest top is given, with a preference for the named bonds and for low ends. The screened hybrid HSE06 then relaxed that route's ends and band again. The values in the double range-separated hybrid HISS are single points on HSE06's structures. In this stack r²SCAN has rVV10 and HSE06 has D3(BJ), and the others have no dispersion. A charge's periodic images are removed by this study's own solution of Komsa and Pasquarello's model for layered dielectrics. A band edge is the bulk's in the same functional, lined up by the potential in its layer. In the model that corrects for periodic images, the sheet has its bulk crystal's permittivities over one layer's spacing, and a further 0.6 Å of vacuum, with smoothed edges, parts it from the insulator on each side. That width was fitted to the far atoms' potentials in 58 charged states of such stacks with glasses, and in five with h-BN. Every functional's start, top and end were solved with a search for lower electronic states. This is one step at one site of one model, and another mechanism can be lower. The energies have no vibrations, tunnelling or temperature.", "known_errors": "Against 10 measured activation energies of H₂'s reaction with dangling bonds and of the H's loss, with zero-point terms, HSE06 was 0.35 eV off on average (16% of their size). That missed our marks, but beat predicting no change between like cases. The others' mean misses were: HISS 0.36 eV (17%), r²SCAN 0.39 eV (18%). At the Si and Ge of a channel, its barriers counted from H₂ in the gas were on average 0.33 eV too low (21%), and its energies to free an H atom 0.48 eV too high (18%). Some of the measured barriers count from H₂ dissolved in the oxide, which could move that first error by 0.1 eV (6%) either way. Those are all in Si, SiGe, SiC or SiO₂, and no other material's, passivant's or step's energy was checked. In 162 cases drawn at random, a wider search from another seed found a top over 0.1 eV lower in r²SCAN for 11, by up to 1.05 eV (65% of its barrier). In 124 cases, VASP's r²SCAN barrier on the same structures differed by 0.01 eV on average (0.9%).", "notes": ["In HSE06 and r²SCAN an atom over 5 Å away moves by over 0.4 Å between the ends, so the energies may include a change in the stack itself.", "In r²SCAN another route's end, with the products placed otherwise, lies 0.63 eV under this one's, so the barrier from there is that much higher."], "conventions": "The reaction energy is the end's less the start's. Each is this route's own local minimum, with the reactants or the products side by side, and their lowest form can lie well under it. Atoms keep their numbers in the clean stack, but for added ones and the site's own H, which follow those, and z runs across the layers. Each near atom is given in one periodic image, so a bond may cross the cell's edge. An IAO charge is an atom's charge in our DFT code's intrinsic atomic orbitals. This thin cell's gap is wider than the bulk's, so it can hold a carrier on atoms that it would leave in a thick layer.", "bonds_in_HSE06": {"broken": ["Si55–H184", "Si73–H184"], "formed": ["Si55–Si73", "O109–H184"]}, "barrier_eV": {"HSE06": 2.42, "HISS": 2.74, "r²SCAN": 2.36}, "reverse_barrier_eV": {"HSE06": 1.68, "HISS": 1.89, "r²SCAN": 1.56}, "reaction_energy_eV": {"HSE06": 0.74, "HISS": 0.85, "r²SCAN": 0.8}, "agreement_of_the_functionals": {"spread_of_the_barrier": "0.38 eV, or 16% of HSE06's barrier", "all_give_the_reaction_energy_one_sign": true}, "paths": {"HSE06": {"distance_along_it_angstrom": [0.0, 0.56, 2.45, 3.78, 4.92, 5.51, 7.1], "uncorrected_energy_eV": [0.0, 0.01, 0.16, 2.42, 0.88, 0.77, 0.72], "lengths_angstrom": {"Si55–Si73": [3.13, 3.11, 3.02, 2.67, 2.43, 2.42, 2.44], "Si55–H184": [1.68, 1.68, 1.67, 1.72, 2.28, 2.33, 2.34], "Si73–H184": [1.68, 1.67, 1.62, 2.1, 3.01, 3.21, 3.29], "O109–H184": [2.5, 2.49, 2.3, 1.28, 0.97, 0.98, 0.99]}}, "r²SCAN": {"distance_along_it_angstrom": [0.0, 1.28, 2.62, 3.79, 4.99, 5.89, 6.76], "uncorrected_energy_eV": [0.0, 0.0, 0.15, 2.37, 0.87, 0.81, 0.79], "lengths_angstrom": {"Si55–Si73": [3.14, 3.11, 3.02, 2.66, 2.43, 2.44, 2.44], "Si55–H184": [1.67, 1.67, 1.66, 1.73, 2.32, 2.35, 2.35], "Si73–H184": [1.69, 1.67, 1.62, 2.13, 3.15, 3.28, 3.29], "O109–H184": [2.5, 2.47, 2.27, 1.29, 0.98, 0.98, 0.99]}}}, "hydrogen's_vibrations_in_r²SCAN": {"moving_atoms_with_all_others_held": ["H184"], "harmonic_modes_per_cm": {"start": [810, 1166, 1588], "top": ["1420i", 764, 1667], "end": [607, 1256, 3193]}, "zero_point_energy_to_add_eV": {"barrier": {"H": -0.07, "D": -0.05}, "reverse_barrier": {"H": -0.163, "D": -0.115}, "reaction_energy": {"H": 0.092, "D": 0.065}}}, "rates": {"about": "Estimates as (kT/h) exp(−barrier/kT), with any zero-point term above, and with no entropy or tunnelling. They are for atoms that already lie as at that end, so the supply of a reactant isn't in them. A barrier under 0.15 eV has none, nor has a path with no top between its ends, or an end that is held or that lies over a dip. The isotope ratio is from the harmonic partition functions of the modes above. An error of 0.1 eV is a factor of 18 at 125 °C, and of 6 at 400 °C.", "forward at 125 °C": {"log10_per_second": {"HSE06": -16.8, "HISS": -20.9, "r²SCAN": -16.1}, "spread_in_decades": 4.8, "rate_over_that_with_D_for_every_moving_H": 1.9}, "forward at 400 °C": {"log10_per_second": {"HSE06": -4.4, "HISS": -6.8, "r²SCAN": -4.0}, "spread_in_decades": 2.8, "rate_over_that_with_D_for_every_moving_H": 1.6}, "reverse at 125 °C": {"log10_per_second": {"HSE06": -6.3, "HISS": -8.9, "r²SCAN": -4.8}, "spread_in_decades": 4.1, "rate_over_that_with_D_for_every_moving_H": 4.2}, "reverse at 400 °C": {"log10_per_second": {"HSE06": 1.8, "HISS": 0.2, "r²SCAN": 2.7}, "spread_in_decades": 2.5, "rate_over_that_with_D_for_every_moving_H": 2.4}}, "electrons_in_HSE06": {"gap of monolayer MoS₂, eV": 2.12, "start": {"iao_charges": {"H184": -0.23, "Si73": 1.75, "Si55": 1.76, "O109": -0.91}, "localised orbitals over the valence edge of monolayer MoS₂": [{"eV": 2.36, "spin": "both", "filling": 0.0, "largest_shares": {"H184": 0.28, "Si73": 0.21, "Si55": 0.19, "O142": 0.06}}]}, "top": {"iao_charges": {"H184": 0.26, "Si73": 1.45, "Si55": 1.54, "O109": -0.84}, "localised orbitals over the valence edge of monolayer MoS₂": [{"eV": 2.21, "spin": "both", "filling": 0.0, "largest_shares": {"Si55": 0.28, "H184": 0.27, "Si73": 0.1, "O109": 0.07}}]}, "end": {"iao_charges": {"H184": 0.43, "Si73": 1.43, "Si55": 1.33, "O109": -0.75}, "localised orbitals over the valence edge of monolayer MoS₂": [{"eV": -3.22, "spin": "both", "filling": 1.0, "largest_shares": {"Si55": 0.21, "O146": 0.15, "Si73": 0.14, "O142": 0.06}}]}}, "ends_in_HSE06": {"start": [{"atom": "H184", "bonds_angstrom": {"Si55": 1.681, "Si73": 1.684}, "bond_angles_degrees": [136.9]}, {"atom": "Si73", "bonds_angstrom": {"O142": 1.574, "O90": 1.583, "O146": 1.592, "H184": 1.684}, "bond_angles_degrees": [95.4, 109.1, 109.8, 110.4, 112.8, 118.2]}, {"atom": "Si55", "bonds_angstrom": {"O109": 1.569, "O160": 1.578, "O168": 1.587, "H184": 1.681}, "bond_angles_degrees": [100.6, 104.5, 106.2, 114.2, 114.3, 115.0]}, {"atom": "O109", "bonds_angstrom": {"Si55": 1.569, "Si89": 1.643}, "bond_angles_degrees": [140.8]}], "end": [{"atom": "H184", "bonds_angstrom": {"O109": 0.986}}, {"atom": "Si73", "bonds_angstrom": {"O90": 1.611, "O142": 1.614, "O146": 1.635, "Si55": 2.438}, "bond_angles_degrees": [86.0, 103.8, 106.6, 113.3, 121.0, 123.9]}, {"atom": "Si55", "bonds_angstrom": {"O160": 1.596, "O168": 1.625, "O109": 1.765, "Si73": 2.438}, "bond_angles_degrees": [96.9, 100.4, 104.5, 107.9, 108.9, 135.2]}, {"atom": "O109", "bonds_angstrom": {"H184": 0.986, "Si89": 1.76, "Si55": 1.765}, "bond_angles_degrees": [110.9, 113.7, 132.5]}]}, "near_atoms_in_HSE06_angstrom": {"start": {"H184": [0.81, -0.82, -0.05], "O109": [-1.07, 0.21, 1.25], "Si55": [0.15, -0.74, 1.5], "Si73": [2.16, -0.21, -0.84], "O142": [1.71, 0.74, -2.01], "O151": [-0.89, 2.31, -1.28], "O168": [1.3, -0.09, 2.38], "Si89": [-2.12, 1.18, 2.06], "O146": [2.82, 0.45, 0.45], "O160": [-0.21, -2.22, 1.9], "O112": [-1.66, -2.43, -1.18], "O113": [-2.34, 2.36, 0.98], "Si68": [-1.2, 3.12, 0.08], "O111": [0.17, 3.24, 0.93], "O90": [3.01, -1.42, -1.41], "O161": [0.77, -3.38, -0.59], "O134": [0.33, -1.98, -2.79], "Si74": [-0.3, -3.06, -1.78], "Si54": [2.88, 0.17, 2.06], "O153": [-1.43, 1.75, 3.4], "O114": [-3.38, 0.27, 2.52], "Si80": [1.48, 0.91, -3.65], "Si88": [-1.24, -2.86, 3.01], "O164": [-2.07, -1.67, 3.68], "Si51": [4.66, -1.46, -1.5], "O119": [5.16, 0.06, -1.67]}, "top, those over 0.1 Å from the start": {"H184": [0.0, 0.0, 0.0], "O109": [-0.84, 0.06, 0.97], "Si55": [0.48, -0.85, 1.41], "Si73": [1.97, -0.19, -0.69], "O142": [1.64, 0.67, -1.99], "O151": [-0.78, 2.3, -1.37], "O168": [1.44, -0.12, 2.45], "Si89": [-1.94, 1.03, 1.85], "O146": [2.78, 0.63, 0.46], "O160": [0.02, -2.27, 1.91], "O113": [-2.24, 2.21, 0.82], "Si68": [-1.16, 3.1, -0.03], "O90": [2.88, -1.42, -1.18], "O134": [0.23, -2.09, -2.87], "Si54": [2.98, 0.28, 2.05], "O153": [-1.14, 1.5, 3.15], "O114": [-3.17, 0.1, 2.33], "Si88": [-1.07, -2.95, 2.93], "O164": [-1.93, -1.78, 3.61], "Si51": [4.5, -1.47, -1.39], "O119": [5.05, 0.03, -1.59]}, "end, those over 0.1 Å from the start": {"H184": [-1.08, 0.65, -0.04], "O109": [-1.03, 0.26, 0.87], "Si55": [0.37, -0.8, 1.11], "Si73": [1.99, -0.37, -0.66], "O142": [1.64, 0.62, -1.89], "O151": [-0.97, 2.19, -1.17], "O168": [1.21, -0.09, 2.31], "Si89": [-2.07, 1.13, 1.99], "O146": [2.9, 0.33, 0.5], "O160": [-0.35, -2.09, 1.7], "O112": [-1.75, -2.49, -1.16], "O90": [2.9, -1.52, -1.34], "O134": [0.2, -2.09, -2.8], "Si74": [-0.39, -3.14, -1.75], "O153": [-1.19, 1.5, 3.27], "O114": [-3.28, 0.17, 2.43], "Si80": [1.45, 0.8, -3.51], "Si88": [-1.2, -2.81, 2.88], "Si51": [4.53, -1.47, -1.45], "O119": [5.03, 0.05, -1.63]}}, "other_routes_in_r²SCAN": ["Its top lies 0.17 eV over the given one's."], "run_times": ["r²SCAN relaxation in our DFT code (183 atoms): 63 s on 16 vCPUs (AMD EPYC).", "r²SCAN single point with a search for lower states in our DFT code, 4 runs (183 atoms): 199 to 345 s each on 16 vCPUs (AMD EPYC, Intel Xeon).", "sketches of the reaction's routes from a model of springs: 4 s on 2 vCPUs (AMD EPYC).", "searches for saddles and their ends with a learned potential, and not DFT (183 atoms): 27 s on one shared H100.", "r²SCAN single point in our DFT code, 3 runs (183 atoms): 22 to 51 s each on 16 vCPUs (AMD EPYC, Intel Xeon).", "r²SCAN relaxation of a reaction's end in our DFT code, 6 runs (183 atoms): 89 to 288 s each on 16 vCPUs (AMD EPYC, Intel Xeon, Intel Xeon Platinum 8488C).", "r²SCAN elastic band in our DFT code, 2 runs (183 atoms): 878 to 1,583 s each on 16 vCPUs (Intel Xeon).", "HSE06 relaxation in our DFT code (183 atoms): 453 s on 16 vCPUs (AMD EPYC).", "HSE06 single point with a search for lower states in our DFT code (183 atoms): 909 s on 16 vCPUs (AMD EPYC).", "HSE06 relaxation of a reaction's end in our DFT code, 2 runs (183 atoms): 682 to 690 s each on 16 vCPUs (Intel Xeon, Intel Xeon 6975P-C).", "HSE06 elastic band in our DFT code (183 atoms): 5,093 s on 16 vCPUs (Intel Xeon 6975P-C).", "HSE06 single point with a search for lower states in our DFT code, 3 runs (183 atoms): 35 s each on one H100.", "HISS single point with a search for lower states in our DFT code, 3 runs (183 atoms): 56 to 59 s each on one H100.", "HISS single point with a search for lower states in our DFT code (183 atoms): 1,029 s on 16 vCPUs (AMD EPYC).", "r²SCAN displacements of hydrogen in our DFT code, 3 runs (183 atoms): 106 to 155 s each on 16 vCPUs (AMD EPYC)."]}